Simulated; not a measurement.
{"molecule": "AlH2(CF3)", "what": "The cross section and rate for the ionisation of dihydrido(trifluoromethyl)aluminium by electrons, with its polarisability, in the gas", "formula": "CH2AlF3", "ligands": {"CF3": "trifluoromethyl"}, "about": "Each species is calculated as one molecule in vacuum, in its lowest form found. Molecules are chosen to fill series, and some have never been made.", "series": ["The ions of MH2(CF3), in the gas", "The ions of Al(CF3)X2, in the gas", "The ions of AlH2X, in the gas", "The ions of AlHₙ(CF3), in the gas", "The ions of AlH₃₋ₙ(CF3)ₙ, in the gas"], "method": {"structure": "The lowest form found of the neutral, a singlet, from starts that the learned potential OrbMol-v2 proposed. It was relaxed in ωB97X-D3(BJ), in PySCF.", "cross_section": "The binary-encounter-Bethe (BEB) model of Kim and Rudd (Phys. Rev. A 50, 3954), a formula with no fitted constant, on the binding and kinetic energies of Hartree–Fock orbitals from PySCF 2.15.1. Those are in def2-TZVP. The level with the largest share (96%) of the orbital that ωB97X-D3(BJ)'s ion lacks is moved to ωB97M-V's vertical ionisation energy, as is any that lies above that, and the others keep Hartree–Fock's energies, which are often too deep. The rates depend strongly on those levels, so they're rougher than the peak. It's the total over all the ions that a collision gives, but leaves out excitation followed by autoionisation. Orbitals of like energies are listed together. Atoms beyond Ne have that basis uncontracted, and SBKJC core potentials, after Huo and Kim (Chem. Phys. Lett. 319, 576). Ionisation from those cores is left out.", "on_G₀W₀'s_levels": "The same sum, on ωB97X-D3(BJ)'s orbitals in that basis, with their binding energies from PySCF's G₀W₀ (density-fitted, by analytic continuation), and with no level moved. Each estimates a band of the photoelectron spectrum, without spin–orbit coupling, though beyond about 20 eV a real band often breaks up into satellites. Levels that DFT puts deeper than 40 eV only keep DFT's energies, and are marked so. A level's make-up is Löwdin's, in the free atoms' orbitals.", "dipole_and_polarisability": "ωB97M-V without its VV10 term, in PySCF, with all electrons in x2c-TZVPPall and diffuse functions. The polarisability is the electronic part alone, from the dipole in small static fields."}, "checks_against_measurements": ["On 13 measured peak cross sections of main-group molecules (etchants, CO2 and halides of Si, Ga, Ge and Sn), BEB on Hartree–Fock's levels is off by a mean of 1.54 Å² (20.6%), and it misses the limits that were set beforehand (20% in values, 50% in their differences, and 85% of those with the right sign). Its mean signed error is -9.8%, and its largest is 3.71 Å². Its differences between related molecules are 38% off, and 10 of the 11 that are clearly not zero have the right sign. On those 13, BEB on G₀W₀'s levels is off by 22.7%, and misses the limits too. On 7 more (alcohols, oxides of nitrogen and C2H2), which are too few to judge, the two are off by 12.5% and 20.6%, or 16.1% and 19.5% with a rough value for SiMe4.", "The rates, and the cross sections away from the peak, aren't checked.", "On 240 measured photoelectron bands up to 20 eV, of 50 small closed-shell molecules with no metal (matched in order), G₀W₀ is off by a mean of 0.24 eV (1.6%) and at most 1.0 eV, which passes the limit of 3% that was set beforehand. On 58 measured first bands of closed shells, many with heavy atoms, G₀W₀ is off by a mean of 0.15 eV (1.3%) and at most 0.5 eV, which passes the limit of 3% that was set beforehand. Radicals' aren't checked.", "On 16 measured polarisabilities (of hydrides, halides, three metallocenes and OsO4), ωB97M-V is off by a mean of 0.31 Å³ (3.6%), which passes the limit of 6% that was set beforehand, as do its trends. It had no case like this one, so this counts as unchecked."], "vertical_ionisation_energy_eV": {"ωB97M-V": 11.38, "PBE0-D3(BJ)": 11.15, "r²SCAN-D4": 10.89, "B2GP-PLYP-D3(BJ)": 11.44, "CCSD(T)": 11.58}, "Hartree–Fock_orbitals_[binding_eV,kinetic_eV,electrons]": [[12.6, 13.5, 2], [12.6, 47.6, 2, "moved to the ionisation energy"], [15.8, 23.6, 2], [17.2, 94.0, 2], [17.6, 90.7, 4], [18.8, 84.6, 4], [21.6, 68.2, 4], [21.6, 75.4, 2], [25.8, 77.5, 2], [43.8, 105.5, 4], [46.3, 92.0, 2], [311.9, 436.5, 2], [716.2, 1013.4, 6]], "BEB_cross_section_Å²": {"12 eV": 0.0464, "15 eV": 0.545, "20 eV": 1.72, "30 eV": 4.16, "50 eV": 6.53, "70 eV": 7.36, "100 eV": 7.58, "200 eV": 6.57, "500 eV": 4.18, "1000 eV": 2.62}, "its_peak": {"eV": 94, "Å²": 7.59}, "BEB_rate_coefficient_for_Maxwellian_electrons_m³_per_s": {"kT = 2 eV": {"value": 7.3e-17, "with_the_methods'_highest_and_lowest_ionisation_energies": [6.9e-17, 8.6e-17]}, "kT = 3 eV": {"value": 7.8e-16, "with_the_methods'_highest_and_lowest_ionisation_energies": [7.5e-16, 8.6e-16]}, "kT = 5 eV": {"value": 6.4e-15, "with_the_methods'_highest_and_lowest_ionisation_energies": [6.2e-15, 6.7e-15]}, "kT = 10 eV": {"value": 4e-14, "with_the_methods'_highest_and_lowest_ionisation_energies": [4e-14, 4.2e-14]}}, "on_G₀W₀'s_levels": {"G₀W₀_levels_[binding_eV,kinetic_eV,electrons,make-up]": [[11.7, 56.5, 2, "37% F 2p, 20% C 2p"], [12.3, 14.2, 2, "66% H 1s, 29% Al 3p"], [14.9, 96.1, 2, "100% F 2p"], [15.1, 31.1, 2, "37% H 1s, 31% Al 3s"], [15.5, 87.2, 4, "93% F 2p"], [16.5, 84.9, 4, "99% F 2p"], [19.2, 54.1, 2, "54% F 2p, 31% C 2p"], [19.6, 76.8, 4, "76% F 2p"], [23.1, 81.2, 2, "55% F 2p, 22% C 2s"], [37.6, 106.0, 4, "84% F 2s"], [40.3, 90.4, 2, "69% F 2s"], [285.4, 435.9, 2, "100% C 1s", "DFT's"], [674.4, 1012.8, 6, "100% F 1s", "DFT's"]], "BEB_cross_section_Å²": {"12 eV": 0.0152, "15 eV": 0.525, "20 eV": 2.07, "30 eV": 4.84, "50 eV": 7.43, "70 eV": 8.32, "100 eV": 8.52, "200 eV": 7.36, "500 eV": 4.66, "1000 eV": 2.92}, "its_peak": {"eV": 93, "Å²": 8.54}, "BEB_rate_coefficient_for_Maxwellian_electrons_m³_per_s": {"kT = 2 eV": 7.7e-17, "kT = 3 eV": 8.7e-16, "kT = 5 eV": 7.3e-15, "kT = 10 eV": 4.7e-14}, "agreement": "Its first level, at 11.75 eV, is 3% above ωB97M-V's vertical ionisation energy. Its peak is 12% above that on Hartree–Fock's levels, and its rate at kT = 3 eV is 12% above theirs."}, "in_ωB97M-V": {"dipole_moment_D": 2.46, "mean_polarisability_Å³": 6.54}, "atoms_in_ωB97X-D3(BJ)_Å": "Al 0.000 0.000 0.000; H 0.583 1.079 -0.985; H -0.613 -1.388 -0.415; F -0.897 -0.170 2.714; C 0.089 0.410 1.981; F 1.267 -0.064 2.493; F 0.056 1.733 2.284", "run_times": ["ωB97X-D3(BJ) relaxations of a neutral species, with its vibrations, and its single points in four functionals and with spin–orbit coupling, and its ions at that structure, its Hartree–Fock orbitals and its dipole in small fields, in PySCF (7 atoms): 241 s on 4 vCPUs (AMD EPYC).", "ωB97X-D3(BJ) single points of a neutral and its cation, with the neutral's Hartree–Fock orbitals and G0W0 levels, in PySCF (7 atoms): 31 s on 4 vCPUs (Intel Xeon)."]}